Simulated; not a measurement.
{"formula": "Bi12RuO20", "space_group": "I23", "property": "second-order optical susceptibility", "method": {"name": "r²SCAN perturbation theory to third order, for the electrons at low frequency with the ions held", "program": "The DFT code, with our own scripts for the figures over directions", "known_error": "In our tests on CdTe, ZnGeP₂, GaAs and ZnO, whose gaps in r²SCAN are under 1.5 eV, the largest entries were 1.2, 1.2, 1.35 and 3.2 times those measured with infrared light (ZnO's by Zu et al., arXiv:2304.14532), and a smaller entry was far rougher."}, "notes": ["The response has local fields but no excitons, and keeps r²SCAN's own gap, which is about 1.2 eV on its k-mesh, though a mesh can miss the band edges.", "d is half of χ⁽²⁾, in Voigt's notation with x, y and z along a, b and c. Symmetry, and Kleinman's at low frequency, gives the entries that aren't listed, and all change sign in the inverted crystal.", "A powder's d is Kurtz and Perry's root mean square over orientations, which ignores phase matching. The largest d is a size, without its sign.", "Miller's ratio is the powder's d over the cube of the mean linear susceptibility.", "A direction in square brackets is a lattice vector's.", "The tests that give the known error had no compound of Bi.", "The values leave out spin–orbit coupling.", "The remaining notes are on the crystal's structure and ground state.", "The gap in r²SCAN is typically 20 to 30% too narrow, by our tests.", "With spin–orbit coupling a gap in r²SCAN is usually too narrow, so it needn't be nearer the real one than the gap without."], "caution": "Some of these results are doubtful; see the notes after them.", "structure": {"cell": {"a": 10.234}, "sites": [["Bi", "24f", 0.0166, 0.176, 0.3199], ["Ru", "2a", 0, 0, 0], ["O", "8c", 0.192, 0.192, 0.192], ["O", "8c", 0.3938, 0.3938, 0.3938], ["O", "24f", 0.0117, 0.3663, 0.7458]], "relaxed_in": "r²SCAN", "starting_structure": "a calculated one from the Materials Project"}, "values": {"powder_d_pm_per_V": 18.1, "largest_d_with_pump_and_harmonic_polarised_alike_pm_per_V": 24.7, "light_polarised_for_that_d": "along [111]", "d_pm_per_V": {"d14": -21.4}, "refractive_index": 2.538, "miller_ratio_pm_per_V": 0.112}, "ground_state": {"method": "r²SCAN", "program": "dft", "energy_above_hull_meV_per_atom": 41, "magnetic_order": "none"}, "notes_on_the_results": {"notes": ["A vibration at Γ is imaginary, at 40i cm⁻¹, so in r²SCAN the crystal would distort, unless zero-point motion or heat holds it. The values are for the structure as it stands.", "The remaining notes are on the crystal's structure and ground state.", "The ground state's band edges weren't searched for again with spin–orbit coupling, so its gap with that may be too wide."]}, "run_times": {"this_property": ["r²SCAN DFPT Raman tensors and χ⁽²⁾ with their ground state (33 atoms, 3×3×3 k-mesh, further k-points of its own for the field's response): 11 min on 16 vCPUs (Intel Xeon)."]}}